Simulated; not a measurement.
{"formula": "C5H5NCl2", "space_group": "P2_1/m", "property": "Bader charges", "method": {"name": "r²SCAN+rVV10, with Bader's analysis of the density", "program": "our DFT code", "known_error": "In our tests on over 100 crystals, our DFT code's and VASP's mean charges of an element differed by 0.01 e in the median, and by about 0.3 e at most, in perchlorates, where our DFT code's match a calculation with all the electrons."}, "notes": ["Sites are numbered by element in the order of the structure's list, and are given only where an element's atoms differ by 0.05 e or more.", "A Bader charge is not an oxidation state: in a salt it's usually smaller, and in an alloy it also counts how the atoms share the space.", "Our own script averages the atoms' charges, and gives any maximum of the density on a bond between two like atoms of a non-metal or metalloid to those atoms.", "The remaining notes are on the crystal's structure and ground state.", "In a crystal of molecules, the gap in r²SCAN+rVV10 was typically 35 to 45% narrower than by G₀W₀ in our tests."], "structure": {"cell": {"a": 4.457, "b": 7.875, "c": 8.745, "beta": 100.91}, "sites": [["C", "2e", 0.1865, 0.25, 0.1268], ["C", "4f", 0.0599, 0.6007, 0.6959], ["C", "4f", 0.1085, 0.0964, 0.1873], ["H", "2e", 0.7319, 0.25, 0.4486], ["H", "4f", 0.1392, 0.0132, 0.6457], ["H", "4f", 0.1783, 0.5244, 0.147], ["N", "2e", 0.857, 0.25, 0.3566], ["Cl", "2e", 0.3712, 0.25, 0.9707], ["Cl", "2e", 0.5256, 0.25, 0.6239]], "relaxed_in": "r²SCAN+rVV10", "starting_structure": "a measured one from the Crystallography Open Database"}, "values": {"mean_charges_e": {"C": 0.24, "H": 0.23, "N": -1.38, "Cl": -0.48}, "charges_of_unlike_sites_e": {"C1": 0.04, "C2": 0.51, "C3": 0.06, "H1": 0.53, "H2": 0.18, "H3": 0.13, "Cl1": -0.19, "Cl2": -0.76}, "mean_basin_volumes_Å3": {"C": 10.1, "H": 4.8, "N": 12.9, "Cl": 31.7}}, "ground_state": {"method": "r²SCAN+rVV10", "program": "our DFT code", "energy_above_hull_meV_per_atom": 236, "magnetic_order": "none"}, "run_times": {"this_property": ["Our DFT code, r²SCAN+rVV10 single point with Bader charges (26 atoms, 144 k-points): 12 s on 16 vCPUs (AMD EPYC)."]}}